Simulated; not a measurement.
{"formula": "TiPt3Zn2", "space_group": "P4/mmm", "property": "plasma frequency and Fermi velocity", "method": {"name": "r²SCAN", "program": "The DFT code and BoltzTraP2 26.3.1", "known_error": "In our tests on 28 metals, its plasma frequencies missed the measured ones by 13% in the median and were mostly too high, most of all in the magnets Fe and FeSn, at 1.7 and 2.6 times the measured."}, "notes": ["BoltzTraP2 interpolated the bands from 306 irreducible k-points. The sums over the Fermi surface are at 300 K, without spin–orbit coupling. The plasma frequency is Drude's, unscreened. All electrons are taken to have one mean free path λ, which isn't calculated. Correlations that make electrons heavier are left out.", "These are the figures of the magnetic order that is given, and can change much with that order.", "The remaining notes are on the crystal's structure and ground state.", "r²SCAN can give a metal moments that are too large, or that the real one lacks, and can choose the wrong order."], "caution": "The crystal's structure or ground state is in some doubt; see the notes after the results.", "structure": {"cell": {"a": 2.861, "c": 10.678}, "sites": [["Ti", "1a", 0, 0, 0], ["Pt", "1d", 0.5, 0.5, 0.5], ["Pt", "2h", 0.5, 0.5, 0.1733], ["Zn", "2g", 0, 0, 0.3398]], "relaxed_in": "r²SCAN", "starting_structure": "a calculated one from the Alexandria database"}, "values": {"plasma_frequency_eV": 4.55, "rms_fermi_velocity_1e5_m_per_s": 5.6, "resistivity_times_mean_free_path_1e-16_ohm_m2": 14.9, "lowest_plasma_frequency_eV": 4.46, "highest_plasma_frequency_eV": 4.73, "resistivity_times_mean_free_path_along_best_axis_1e-16_ohm_m2": 14.5, "resistivity_times_mean_free_path_along_worst_axis_1e-16_ohm_m2": 15.8}, "ground_state": {"method": "r²SCAN", "program": "dft", "energy_above_hull_meV_per_atom": 38, "magnetic_order": "antiferromagnetic", "kind_of_order_is_decided_in_this_method": false}, "notes_on_the_results": {"notes": ["The plasma frequency is 4.46 eV in the ab plane and 4.73 along c, with a root mean square of 4.55. On their own k-mesh, these sums have 0.37 states per eV and atom at the Fermi level.", "The resistivity times λ is 14.5 × 10⁻¹⁶ Ω m² in the ab plane and 15.8 along c, with a harmonic mean of 14.9.", "The remaining notes are on the crystal's structure and ground state.", "The magnetic order is undecided, since the lowest states are too close to rank with confidence."]}, "run_times": {"this_property": ["r²SCAN single point with band energies, 5 runs (12 atoms, 576 k-points, spin-polarised): from 23 s (bands at 70 k-points) to 48 s (bands at 320 k-points) on 16 vCPUs (AMD EPYC), summing to 2.8 min.", "BoltzTraP2, band interpolation and Boltzmann transport, 3 runs (12 atoms, 32 bands): from 19 s (70 irreducible k-points) to 23 s (306 irreducible k-points) on 4 vCPUs (AMD EPYC), summing to 65 s.", "Together these used 49 vCPU-minutes."]}}